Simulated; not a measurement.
{"formula": "ScMnSi", "space_group": "P4/nmm", "property": "altermagnetism and spin splitting", "method": {"name": "r²SCAN", "program": "dft", "known_error": "Its classing of a given order agreed with a second analysis for all 137 antiferromagnets in our tests, so it is as sure as the calculated order and structure."}, "notes": ["In the calculated order, spins are opposed in all of the Mn–Mn pairs at 2.71 Å and in none at 3.84 Å. The real crystal's pattern can be another.", "The remaining notes are on the crystal's structure and ground state.", "r²SCAN can give a metal moments that are too large, or that the real one lacks, and can choose the wrong order.", "r²SCAN's large moments on Mn made several metals' volumes over 5% too large in our tests."], "caution": "The crystal's structure or ground state is in some doubt; see the notes after the results.", "values": {"is_altermagnet": false, "largest_spin_moment_within_a_sphere_μB": 3.3}, "structure": {"origin_choice": 2, "cell": {"a": 3.839, "c": 6.803}, "sites": [["Sc", "2c", 0.25, 0.25, 0.3456], ["Mn", "2a", 0.75, 0.25, 0], ["Si", "2c", 0.25, 0.25, 0.7624]], "relaxed_in": "r²SCAN", "starting_structure": "a calculated one from the Open Quantum Materials Database"}, "ground_state": {"method": "r²SCAN", "program": "dft", "energy_above_hull_meV_per_atom": 33, "magnetic_order": "antiferromagnetic"}, "notes_on_the_results": {"notes": ["It isn't an altermagnet, since an inversion takes one spin's atoms to the other's, which makes the two spins' bands the same at every k-point. None of the orders that were searched is one.", "The remaining notes are on the crystal's structure and ground state.", "The crystal lies 33 meV per atom above another structure of this formula, one built by analogy with a form of ScFeSi, in space group Pnma.", "Another structure of this formula, one from the Materials Project in space group P-62m, lies 24 meV per atom below the crystal."]}}